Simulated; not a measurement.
{"formula": "Cr23C6", "space_group": "P1", "property": "relaxed structure and ground state", "method": {"name": "B3LYP", "program": "dft", "in_general": "The crystal is relaxed with density functional theory in a plane-wave PAW code, using B3LYP, a hybrid functional that was fitted to molecules, with a fifth of exact exchange, with spin. DFT starts from a learned potential's guess (PET-MAD or PET-OMat) where that lies near the starting structure, and from the starting structure too where the guess goes far. A few collinear magnetic orders are tried wherever a moment survives, and the relaxation keeps the starting symmetry unless such an order lowers it. All this is at 0 K, for perfectly ordered crystals, without zero-point energy, spin–orbit coupling, a Hubbard U or long-range dispersion forces. Here r²SCAN relaxes each crystal first and searches its magnetic orders. B3LYP then relaxes it again on a coarser k-mesh, and its energy is corrected to the usual mesh by the change that r²SCAN shows between the two. In HSE06, where we tested it, that leaves an error of about 2 meV per atom in an insulator, and up to 20 in a metal. Where both functionals give a crystal no moments and a gap of over 0.15 eV, and r²SCAN shows that the coarser mesh displaces its structure, that is corrected in the same way."}, "caution": "Some of these results are doubtful; see the notes after them.", "values": {"volume_Å3_per_atom": 12.14, "density_g_per_cm3": 5.98, "formation_energy_eV_per_atom": 0.205, "band_gap_eV": 0.16, "least_direct_gap_eV": 0.18, "magnetic_order": "ferrimagnetic", "net_spin_moment_μB_per_formula_unit": 4.0, "largest_atomic_spin_moment_μB": 3.49}, "structure": {"cell": {"a": 7.904, "b": 7.92, "c": 7.924, "alpha": 60.18, "beta": 60.23, "gamma": 60.08}, "sites": [["Cr", "1a", 0, 0, 0], ["Cr", "1a", 0.0003, 0.5542, 0.4411], ["Cr", "1a", 0.0042, 0.0063, 0.4463], ["Cr", "1a", 0.041, 0.3965, 0.1756], ["Cr", "1a", 0.0461, 0.3918, 0.8224], ["Cr", "1a", 0.0713, 0.7165, 0.8279], ["Cr", "1a", 0.1368, 0.144, 0.5844], ["Cr", "1a", 0.2422, 0.7813, 0.2142], ["Cr", "1a", 0.3814, 0.0663, 0.1719], ["Cr", "1a", 0.382, 0.3966, 0.4896], ["Cr", "1a", 0.3831, 0.0519, 0.8351], ["Cr", "1a", 0.3893, 0.392, 0.1775], ["Cr", "1a", 0.3924, 0.7377, 0.8292], ["Cr", "1a", 0.3931, 0.7341, 0.4818], ["Cr", "1a", 0.4012, 0.3791, 0.8178], ["Cr", "1a", 0.5398, 0.0055, 0.4481], ["Cr", "1a", 0.6339, 0.6402, 0.083], ["Cr", "1a", 0.7162, 0.3943, 0.8396], ["Cr", "1a", 0.7311, 0.388, 0.491], ["Cr", "1a", 0.7372, 0.0444, 0.8347], ["Cr", "1a", 0.7678, 0.2401, 0.2218], ["Cr", "1a", 0.7688, 0.7764, 0.211], ["Cr", "1a", 0.7716, 0.7816, 0.6774], ["C", "1a", 0.1105, 0.6691, 0.5529], ["C", "1a", 0.1146, 0.6541, 0.117], ["C", "1a", 0.1221, 0.1145, 0.1041], ["C", "1a", 0.6513, 0.6778, 0.5588], ["C", "1a", 0.6659, 0.115, 0.1089], ["C", "1a", 0.6658, 0.1265, 0.5518]], "relaxed_in": "B3LYP", "starting_structure": "a measured one from the Crystallography Open Database", "before_relaxation": {"space_group": "Fm-3m", "cell": {"a": 10.65}, "sites": [["Cr", "4a", 0, 0, 0], ["Cr", "8c", 0.25, 0.25, 0.25], ["Cr", "32f", 0.3809, 0.3809, 0.3809], ["Cr", "48h", 0, 0.1699, 0.1699], ["C", "24e", 0.2765, 0, 0]]}}, "measured": ["Measured at an unlisted temperature, in space group Fm-3m: a = 10.650 Å (Bowman et al., Acta Crystallographica B 28, 3102, 1972; COD 2107332). The relaxed volume is 16.6% larger. The relaxed crystal is less symmetric than the measured one: its cell's shape differs by strains of up to 0.3%, and its atoms are displaced by up to 0.16 Å."], "notes_on_the_results": {"notes": ["Relaxed Cr₂₃C₆: space group P1, 29 atoms in the primitive cell, 12.14 Å³ per atom, 5.98 g/cm³", "The crystal began in space group Fm-3m with 29 atoms in the primitive cell, and lost some of that symmetry.", "Neighbours: Cr1, Cr2, Cr3 and Cr16 have 3 C at 2.10 to 2.27 Å and 10 Cr at 2.55 to 2.90 Å. Cr4, Cr5, Cr6, Cr10, Cr11, Cr12, Cr13, Cr14, Cr18, Cr19 and Cr20 have 2 C at 2.15 to 2.33 Å and 12 Cr at 2.46 to 3.21 Å. Cr7 has 16 Cr at 2.61 to 3.13 Å. Cr8, Cr21, Cr22 and Cr23 have 3 C at 2.14 to 2.29 Å and 10 Cr at 2.53 to 2.88 Å. Cr9 has 2 C at 2.18 and 2.24 Å (156° apart) and 11 Cr at 2.55 to 3.06 Å. Cr15 has 12 Cr at 2.60 to 2.86 Å and 1 C at 2.91 Å [4 more C at 3.05 to 3.11 Å]. Cr17 has 16 Cr (4 at 2.53 to 2.63 and 12 at 3.01 to 3.21 Å). C1, C2, C3, C4 and C5 have 8 Cr at 2.10 to 2.33 Å [CCr₈ square antiprism]. C6 has 9 Cr (8 at 2.14 to 2.32 and 1 at 2.91 Å).", "Formation energy: 0.205 eV per atom, from antiferromagnetic bcc Cr (space group Im-3m) and graphite (space group P6_3/mmc).", "Magnetism: undecided, since most of the net moment is that of Cr spins, alone or in chains or layers, on which the other spins' couplings largely cancel, and no order was obtained that differs only in that these alternate. The results here are for the one that ends lowest, which is ferrimagnetic, with a net moment of 4.00 μB per formula unit (μ₀M = 0.132 T). That doubt is from r²SCAN's search. Spins are opposed in all of the Cr10–Cr12 pairs at 2.46 Å and in all of the Cr11–Cr13 pairs at 2.48 Å. The moments within atomic spheres, whose radii are about 0.4 of each atom's shortest bond and so grow with it, are Cr15 3.49, Cr17 3.28, Cr7 −3.36, Cr8 −2.50, Cr16 2.52, Cr2 2.48, Cr21 −2.56, Cr23 −2.69, Cr1 2.65, Cr3 2.62, Cr22 −2.66, Cr6 −2.80, Cr20 2.86, Cr14 2.69, Cr9 −2.61, Cr10 −2.66, Cr12 2.69, Cr5 2.86, Cr18 −2.79, Cr11 −2.65, Cr13 2.67, Cr4 2.65, Cr19 −2.62, C2 −0.13, C6 0.11 μB. This order is the lowest that a search in r²SCAN found from 94 collinear starts. r²SCAN kept no state with parallel spins, so B3LYP wasn't started from one, and no energy between orders is given.", "B3LYP began from r²SCAN's result, and ran on a coarser k-mesh. r²SCAN makes this crystal a metal, unlike B3LYP, so it can't correct the energy for that mesh, which may leave it off by a few meV per atom.", "r²SCAN had relaxed the crystal to 10.61 Å³ per atom.", "The first relaxation, in r²SCAN, ended with no gap, so B3LYP was also started from the starting structure. That start ended 10 meV per atom higher. The first one's result is given.", "Band gap (B3LYP): 0.16 eV, indirect, from a point near k = (−0.24, 0.2, 0.14) to a point near k = (−0.24, 0.24, 0.11). At their nearest, the two edges' k-points lie 0.05 Å⁻¹ apart. Both edges belong to the majority spin. The least direct gap within one spin is 0.18 eV, at a point near k = (−0.24, 0.24, 0.11). Here k is in the reciprocal axes of the conventional cell. On this structure r²SCAN has no gap."]}, "run_times": {"this_calculation": ["The learned potential PET-OMat, first guess at the structure, which DFT may not use (29 atoms): 7 s on 4 vCPUs (Intel Xeon).", "r²SCAN single point, 5 runs (29 atoms, spin-polarised): from 33 s (3×3×3 k-mesh) to 87 s (5×5×5 k-mesh, light settings) on 4 vCPUs, summing to 5.0 min.", "r²SCAN single point, 115 runs (spin-polarised, light settings): from 14 s (29 atoms, 5×5×5 k-mesh) to 20 min (58 atoms, 64 k-points) on 16 vCPUs, summing to 7.0 h.", "r²SCAN single point, 35 runs (29 atoms, 5×5×5 k-mesh, spin-polarised, light settings): 3.1 to 10 min each on 32 vCPUs, summing to 3.3 h.", "r²SCAN relaxation, 3 runs (29 atoms, 5×5×5 k-mesh, spin-polarised): from 21 s (5 steps) to 9.0 min (12 steps) on 16 vCPUs (AMD EPYC), summing to 9.8 min.", "r²SCAN single point, 6 runs (29 atoms, light settings): from 12 s (5×5×5 k-mesh) to 41 s (5×5×5 k-mesh, spin-polarised) on 4 vCPUs, summing to 2.3 min.", "r²SCAN single point, 29 runs (29 atoms, spin-polarised): from 9 s (5×5×5 k-mesh, light settings) to 5.7 min (7×7×7 k-mesh) on 16 vCPUs, summing to 36 min.", "r²SCAN single point, with its SCF unconverged, 24 runs (spin-polarised, light settings): from 5.0 min to 20 min (both of those: 29 atoms, 5×5×5 k-mesh) on 16 vCPUs, summing to 3.9 h.", "r²SCAN relaxation (29 atoms, 5×5×5 k-mesh, spin-polarised, 15 steps): 54 min on 16 vCPUs (AMD EPYC).", "B3LYP single point, 3 runs (29 atoms, spin-polarised): from 2.8 min to 8.3 min (both of those: 3×3×3 k-mesh) on 32 vCPUs, summing to 16 min.", "B3LYP single point, 3 runs (29 atoms, spin-polarised): from 28 min (3×3×3 k-mesh) to 62 min (60 k-points) on 32 vCPUs, summing to 2.2 h.", "B3LYP relaxation (29 atoms, 3×3×3 k-mesh, spin-polarised, 8 steps): 95 min on 32 vCPUs (AMD EPYC).", "B3LYP relaxation (29 atoms, 3×3×3 k-mesh, spin-polarised, 11 steps): 14 min on 32 vCPUs (AMD EPYC).", "r²SCAN single point with band energies, 6 runs (29 atoms, 7×7×7 k-mesh, spin-polarised): from 3.2 min (bands at 15 k-points) to 7.5 min (bands at 211 k-points) on 16 vCPUs, summing to 33 min.", "B3LYP single point with band energies, 4 runs (29 atoms, 60 k-points, spin-polarised): from 5.4 min (bands at 10 k-points) to 8.5 min (bands at 14 k-points) on 32 vCPUs (AMD EPYC), summing to 30 min.", "Together these used 467 vCPU-hours."]}}